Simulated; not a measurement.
{"step": "Zr(CH3O)(MeCp)2(CH3)* + H* → Zr(CH3O)(MeCp)(CH3)* + MeCpH*", "abbreviations": {"MeCpH": "1-methylcyclopentadiene, C6H8", "MeCp": "methylcyclopentadienyl, C6H7"}, "face": "D0₂₃-ZrAl₃(110)", "about": "Part of a network of reactions for the thermal atomic layer deposition of ZrAl3 on itself. The slab was cut from the crystal at rev-vdW-DF2's lattice (a = 4.007, c = 17.296 Å), and is 8.6 Å thick, with its lowest 57% of atoms held and Al outermost. In rev-vdW-DF2 it had the lowest surface energy of 26 endings of 5 low-index faces that aren't polar, each in its smallest cell, at chemical potentials midway between those of the film's equilibria with its two neighbouring solids. In rev-vdW-DF2's tests of this slab with Cl, CO and an adatom, a finer k-mesh than the energies' moved an energy of adsorption by up to 0.03 eV (1.9%), a wider cell (where the site was the same) by 0.01 eV (0.7%), and more held layers by 0.05 eV (3.6%), where the percentages are of those energies' mean size. The film is taken to be this form of the crystal, though it may grow in another, or be amorphous.", "method": "Plane-wave PAW DFT in our DFT code. rev-vdW-DF2 made the structures and vibrations, from starts that learned potentials proposed, and r²SCAN+rVV10, optB88-vdW and RPBE are single points on those structures. optB88-vdW is close kin to rev-vdW-DF2, so their agreement shows little, and RPBE has no dispersion, so it binds large fragments too weakly. A star marks what is adsorbed. Each fragment is alone in its cell on a clean face, where a film that grows is crowded and rough. Energies are electronic, with no zero-point energy unless they say so. The slab is Al110Zr30, with its lowest 80 atoms held, in a cell of 2.45 nm² by 27.5 Å, with a dipole correction. Its k-mesh is 2×2 shifted for structures and 2×2 shifted for energies, which are extrapolated from a Gaussian smearing of 0.2 eV. Each energy had a search for lower electronic states. rev-vdW-DF2's also tested for a magnet, and the other methods have spin only where it found one. Wavenumbers are with the slab held still, so by the reduced mass the stretch of a bond to one of its atoms is too low, by up to about half where that atom is much the lighter. Reactants and products are each at their lowest found, and apart, from runs that aren't among those timed here. For a metal complex that any cycle doses, a whole silane, H2, O2, O3 and N2O, that is only among the forms in which it lands from the gas. Atoms count as bonded within 1.22 times the sum of their covalent radii plus 0.1 Å, and hollows of different stacking aren't told apart.", "search": "The learned potential PET-MAD began 64 scans, and refined the lowest. Another learned potential climbed from 32 copies of the lowest tops. DFT tried 2 of the lowest paths, and a lower one may exist. Moves between sites and conformers are taken to be faster than the step. One calculator jumped between all these structures, which is the likely cause of any warning on its trajectory's energy.", "known_errors": ["Against 15 barriers of small molecules on Ru, Rh, Ir and NiAl, derived from measurements (three are those of functionals that match molecular beams, one of them RPBE), the mean absolute error was 0.41 eV (46% of the mean size) in rev-vdW-DF2, 0.50 (55%) in r²SCAN+rVV10, 0.35 (39%) in optB88-vdW and 0.16 (18%) in RPBE. On average rev-vdW-DF2 put the 7 from the gas 0.56 eV (77%) too low, the 5 splittings on the surface 0.29 eV (31%) too low and the 3 recombinations 0.28 eV (22%) too high. In rev-vdW-DF2, 29 differences between them of over 0.2 eV (0.87 on average) were 58% off, and 86% had the right sign. So rev-vdW-DF2 missed our pass mark (0.2 eV and 25%, with differences under 50% off and 85% right in sign). RPBE met it. Trends between faces are barely tested. No measured case had a halogen, a precursor or a large ligand, or was on Mo or a silicide.", "In all 26 whole reactions that were checked against tabulated enthalpies (of metal halides, carbonyls and RuO₄), all four methods put the way from the gaseous precursor to the film too far uphill, by a mean 1.6 to 1.9 eV a molecule (47% to 57% of the mean size). Their spread doesn't show this error, and how it's shared among the steps is unknown.", "A random 162 steps were searched again on PET-MAD alone, about three times as hard and from another seed. In rev-vdW-DF2 its top was over 0.1 eV lower (about 14% of a typical barrier) in 24, and that much higher in 11. Only 10 of the lower ones were converged saddles that lead to the products, and those were at most 0.5 eV lower.", "As a test of the program alone, VASP made r²SCAN+rVV10 single points on the same structures for 1099 steps of smaller fragments without spin. Its barriers differed from our DFT code's by a mean 0.004 eV (0.6% of their mean size), and by at most 0.03."], "outcome": "On the lowest proposed path DFT couldn't converge this step's saddle, so the barrier is only an estimate, which may be too high or too low. The top is no stationary point: DFT relaxed it with its reacting coordinates held where PET-MAD's path was highest, and with springs on any other bond within the adsorbate that was about to part. Its distances from the slab were held too, as a first relaxation slid away from that point or was otherwise unsound. ", "reaction_energy_eV": {"rev-vdW-DF2": -0.41, "r²SCAN+rVV10": -0.37, "optB88-vdW": -0.28, "RPBE": -0.22, "range": "0.19 eV, 59% of their mean size (0.13 eV without RPBE)", "signs": "agree"}, "in_rev-vdW-DF2": {"apart": {"Zr(CH3O)(MeCp)2(CH3)*": "O to 1 Al", "H*": "H to 2 Al", "Zr(CH3O)(MeCp)(CH3)*": "Zr to 5 Al; C to 1 Al; O to 1 Al", "MeCpH*": "C to 1 Al (×2)"}, "at_the_top": {"bonds_to_the_slab_Å": {"Zr1–Al(s)": [3.13], "C2–Al(s)": [2.05], "C24–Al(s)": [2.18], "O36–Al(s)": [1.89], "H37–Al(s)": [1.84], "H37–Zr(s)": [1.99]}, "own_bonds_Å": {"Zr1–C2": 2.57, "Zr1–H3": 2.29, "Zr1–H4": 2.19, "Zr1–C10": 2.56, "C6–C10": 1.5, "Zr1–C11": 2.48, "C10–C11": 1.42, "Zr1–C13": 2.46, "C11–C13": 1.43, "Zr1–C15": 2.47, "C13–C15": 1.42, "Zr1–C17": 2.51, "C10–C17": 1.43, "C15–C17": 1.43, "C19–C23": 1.49, "C23–C24": 1.46, "C24–C26": 1.44, "Zr1–C28": 2.5, "C26–C28": 1.4, "C23–C30": 1.38, "C28–C30": 1.45, "Zr1–O36": 2.08, "C32–O36": 1.44}, "bader_charge_e": -1.75, "bader_charges_e": {"Zr1": 1.84, "C2": -0.71, "C6": 0.04, "C10": -0.11, "C11": -0.17, "C13": -0.16, "C15": -0.15, "C17": -0.18, "C19": 0.03, "C23": -0.01, "C24": -0.43, "C26": -0.1, "C28": -0.26, "C30": -0.09, "C32": 0.45, "O36": -1.34}, "work_function_eV": {"clean": 4.21, "with_it": 3.41}, "d_band_centre_of_the_bonded_atoms_when_clean_eV": 1.24, "largest_move_of_a_slab_atom_Å": 0.23, "wavenumbers_cm-1": "72i 29 40 45 51 59 67 84 101 108 137 140 147 169 182 192 204 207 213 220 235 266 277 293 311 323 337 343 346 350 425 441 570 579 589 601 605 626 627 657 670 760 776 784 799 821 834 840 877 879 889 914 915 928 956 960 968 977 1003 1012 1017 1023 1034 1055 1058 1122 1139 1173 1204 1220 1224 1298 1338 1339 1346 1362 1369 1383 1388 1390 1403 1404 1413 1419 1428 1428 1434 1438 1448 1472 1501 2797 2908 2916 2918 2932 2933 2955 2980 2995 3010 3019 3019 3027 3041 3103 3107 3112 3117 3127 3147"}}, "notes": ["Zr(CH3O)(MeCp)2(CH3)* is taken as it lands from the gas, with no full bond from its Zr to the slab. A form with one may be much lower, and may be the one in which it lands on another face.", "Whatever has over nine atoms other than H is in a wider cell than the rest. Each energy is taken against its own cell's clean slab."], "run_times": ["a search for a fragment's poses with the learned potential PET-MAD (176 atoms): 2,183 s on 16 vCPUs (Intel Xeon).", "a search for a step's saddles with the learned potential PET-MAD (177 atoms): 10,871 s on 16 vCPUs (Intel Xeon).", "rev-vdW-DF2 search for a saddle and its ends in our DFT code, with the learned potential PET-MAD choosing the steps (177 atoms): 11,721 s on 16 vCPUs (AMD EPYC).", "rev-vdW-DF2 relaxation of a slab in our DFT code (140 atoms): 65 s on 16 vCPUs (AMD EPYC).", "rev-vdW-DF2 single point on a slab in our DFT code, with a search for lower electronic states, 3 runs (140 to 177 atoms): 54 to 492 s each on 16 vCPUs (AMD EPYC).", "r²SCAN+rVV10 single point on a slab in our DFT code, with a search for lower electronic states, 2 runs (140 to 177 atoms): 179 to 318 s each on 16 vCPUs (AMD EPYC, Intel Xeon).", "optB88-vdW single point on a slab in our DFT code, with a search for lower electronic states, 2 runs (140 to 177 atoms): 77 to 87 s each on 16 vCPUs (AMD EPYC, Intel Xeon).", "RPBE single point on a slab in our DFT code, with a search for lower electronic states, 2 runs (140 to 177 atoms): 33 to 194 s each on 16 vCPUs (AMD EPYC, Intel Xeon).", "searches for saddles and their ends with a learned potential, and not DFT (177 atoms): 26 s on one shared H100.", "rev-vdW-DF2 relaxation of a held top in our DFT code, with the learned potential PET-MAD choosing the steps (177 atoms): 509 s on 16 vCPUs (AMD EPYC).", "rev-vdW-DF2 force constants of an adsorbate by finite differences in our DFT code, 7 runs (177 atoms): 1,178 to 3,459 s each on 16 vCPUs (AMD EPYC, Intel Xeon)."]}